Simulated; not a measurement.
{"material": "amorphous Ge₃₁Si₂₇B₂₃P₁₉ oxide", "nominal_atomic_percent": {"B": 7.72, "Ge": 10.4, "O": 66.44, "P": 6.38, "Si": 9.06}, "how_its_cells_were_made": "The learned potential PET-MAD-S 1.6 cooled 6 melts of about 99 atoms (starting temperature 3700 to 4500 K) at 100 to 120 K/ps, with its pressure corrected to DFT's, to 45% of their starting temperature, and then to 300 K in a few ps. VASP, in r²SCAN+rVV10 without spin, then relaxed each glass's atoms and volume at 0 K. Springs kept the hot anions from pairing. So fast a quench leaves more disorder than a real glass has, and the composition may really crystallise or unmix.", "cell": "Number 5 of 6. One cell's values scatter about the glass's.", "atoms_in_the_cell": {"B": 7, "Ge": 10, "O": 66, "P": 7, "Si": 9}, "structure": {"method": "A learned potential's quench, last relaxed in r²SCAN+rVV10 by our DFT code.", "cubic_cell_side_angstrom": 11.244, "positions_angstrom": {"B": [[0.7, 8.97, 0.96], [2.98, 8.77, 10.04], [10.49, 0.16, 7.4], [6.11, 8.52, 0.05], [1.35, 5.61, 8.22], [10.02, 10.43, 0.96], [1.51, 1.05, 7.22]], "Ge": [[0.78, 6.43, 2.14], [8.98, 7.48, 9.05], [8.23, 3.54, 4.2], [10.42, 5.02, 9.46], [3.91, 3.45, 4.86], [3.19, 10.42, 1.02], [7.32, 9.14, 4.56], [10.38, 8.11, 4.12], [2.96, 2.24, 0.38], [3.81, 5.72, 2.77]], "O": [[7.61, 10.95, 9.29], [6.44, 5.69, 5.92], [9.06, 4.38, 5.6], [4.73, 3.85, 6.36], [4.88, 7.03, 3.37], [0.06, 3.66, 6.14], [3.69, 0.13, 2.43], [5.99, 7.87, 10.12], [3.16, 0.61, 11.15], [10.02, 5.04, 7.74], [2.36, 4.17, 5.21], [5.81, 7.86, 1.24], [8.84, 1.81, 4.87], [0.77, 5.75, 9.47], [7.73, 5.09, 3.27], [10.55, 7.75, 5.79], [2.17, 6.12, 3.14], [1.15, 7.66, 0.97], [0.02, 0.98, 10.52], [8.72, 8.51, 3.77], [6.72, 3.31, 5.2], [10.62, 9.23, 0.7], [3.93, 5.58, 1.05], [10.46, 3.38, 10.05], [3.79, 8.95, 2.23], [3.6, 1.8, 4.42], [6.4, 4.59, 0.84], [6.84, 4.02, 7.76], [1.56, 3.0, 10.81], [0.32, 9.26, 3.53], [9.02, 4.35, 1.09], [4.96, 5.46, 9.96], [10.14, 3.67, 3.27], [10.51, 7.89, 8.38], [6.05, 9.25, 3.33], [1.76, 9.34, 9.71], [10.39, 11.2, 2.03], [10.66, 6.7, 3.16], [4.33, 3.19, 11.19], [2.08, 0.13, 8.04], [9.24, 0.04, 6.77], [9.43, 2.6, 7.49], [7.59, 2.75, 2.64], [10.19, 11.01, 4.57], [7.89, 7.14, 7.77], [1.92, 4.41, 7.91], [5.26, 7.02, 7.79], [1.5, 10.04, 1.23], [0.21, 0.9, 6.77], [6.73, 9.73, 0.16], [10.83, 2.6, 1.12], [2.5, 2.44, 2.08], [4.53, 4.32, 3.48], [10.82, 10.6, 8.45], [0.19, 4.93, 1.37], [1.23, 6.53, 7.23], [8.6, 8.73, 10.19], [6.58, 8.32, 5.87], [9.23, 6.09, 10.11], [7.68, 10.84, 4.93], [1.31, 0.58, 3.59], [2.2, 2.14, 6.84], [3.8, 9.33, 10.98], [8.9, 10.82, 0.26], [1.19, 9.1, 7.13], [3.39, 7.61, 9.45]], "P": [[10.32, 3.92, 1.81], [7.96, 10.14, 10.45], [0.12, 2.39, 10.86], [9.86, 3.79, 6.77], [6.28, 4.18, 6.42], [8.97, 0.4, 5.28], [5.1, 8.32, 2.54]], "Si": [[0.24, 7.8, 7.1], [7.54, 4.21, 1.92], [4.94, 4.68, 0.13], [6.57, 7.02, 6.86], [2.76, 1.23, 3.15], [4.88, 6.95, 9.35], [0.04, 10.87, 3.34], [1.15, 10.1, 8.42], [1.62, 3.62, 6.53]]}}, "density": {"method": "The volume that VASP's r²SCAN+rVV10 gave after the learned potential's quench.", "known_error": "It was 4% from the measured density (root mean square) in 45 oxide glasses and dense films.", "g_per_cm3": 2.72}, "thermal_conductivity": {"method": "Calculated by the harmonic theory of Allen and Feldman, in r²SCAN+rVV10 without spin, by our plane-wave PAW DFT code. That relaxed the cell's atoms again at its volume, to 0.003 eV/Å, and found its force constants by perturbation theory, at 500 eV and Γ. They were interpolated to 4×4×4 wavevectors, with the long-ranged forces of the Born charges. A mode's diffusivity sums its couplings to the others by the heat flux, and we gave that sum's delta function a Gaussian's standard deviation of 1.6 meV, which is four spacings of the lower half of the modes. The modes have Bose–Einstein statistics, and the structure is frozen at every temperature. Anharmonicity, the long free paths of sound waves, any electrons' heat and a film's interfaces are left out.", "known_error": "It usually reads low, and it failed its check on films. For about 55 bulk oxide glasses at room temperature, it gave a median 0.8 of the measured value, and 0.65 to 1.1 for eight in ten. About a quarter of those were measured as diffusivities, which we multiplied by our own heat capacities. For 19 oxide and nitride films the median was 0.8 too, but that range was 0.5 to 1.6, and it predicted the changes between one laboratory's films no better than assuming none. In–Zn and In–Ga–Zn oxides read 0.45 to 0.75, and no oxide of Hf or Zr could be checked. Other temperatures are nearly unchecked, and the cold values can be much lower still, as Si₃N₄'s was at 100 K.", "at_300_k_w_per_m_k": 0.567, "along_x_y_and_z_at_300_k_w_per_m_k": [0.598, 0.593, 0.51], "by_temperature_w_per_m_k": {"100 K": 0.33, "150 K": 0.426, "200 K": 0.488, "250 K": 0.533, "300 K": 0.567, "400 K": 0.616, "500 K": 0.648, "600 K": 0.67}}, "dielectric_response": {"method": "Perturbation theory in r²SCAN+rVV10 by our DFT code, on a shifted 2×2×2 mesh, with the ions' part from the harmonic modes at Γ. One soft mode can dominate that part in a cell.", "known_error": "These weren't themselves checked against measurements. In 356 oxide cells both constants were a median 2% above those of a method in VASP, whose static constant erred by about 25% against measured oxides. That one was 1.6 to 1.8 times too high for five of nine films with much La or Zr, and only 0.4 to 0.6 of the four highest measured constants, those of Nb₂O₅, SrTa₂O₆, LaLuO₃ and a bismuth borate.", "electronic_dielectric_constant": 2.33, "static_dielectric_constant": 4.49, "mean_born_charges_e": {"B": 2.21, "Ge": 3.36, "O": -1.56, "P": 3.5, "Si": 3.27}}, "run_times": ["r²SCAN+rVV10 relaxation, perturbation theory with a field and Allen–Feldman sums in our DFT code (99 atoms): 384 s on 16 vCPUs (AMD EPYC)."]}